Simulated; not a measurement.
{"formula": "BiCr(PO4)2", "space_group": "P-3m1", "property": "dielectric response", "method": {"name": "r²SCAN+U (U = 1 eV on Cr) finite displacements for the vibrations and the Born charges, by forces and Berry phases, and HSE06 perturbation theory for the electronic permittivity, at 0 K, in its magnetic order and averaged over that order's domains", "program": "dft", "known_error": "In our tests of this method on magnetic insulators in which HSE06 gave a value, most of them with a U, the electronic permittivity was typically 5% from the measured one (12 crystals, whose mean errors reached 10%), and the static one typically 7% (15, many measured at room temperature, whose mean errors reached 21%)."}, "notes": ["The indices and the reflectance, at normal incidence, hold well below the gap and above the vibrations, and the polarisability is by Clausius and Mossotti's relation. A single permittivity is a mean over directions, and the single index and the reflectance follow from the mean electronic permittivity. The principal indices are listed lowest first, and the birefringence is their spread.", "Tensors have x along a and y in the plane of a and b, and a Born tensor is that of the atom at its site's listed position, with a row for each direction of the field. An element's sites are numbered in the structure's order.", "The listed frequencies are harmonic, at Γ and transverse, with each degenerate set given once, and a negative one is imaginary. Stability away from Γ wasn't calculated.", "The values leave out spin–orbit coupling.", "The remaining notes are on the crystal's structure and ground state.", "In our tests on oxides, the gap in r²SCAN with a U missed measured ones by 0.5 eV on average, and was about as often too wide as too narrow.", "With spin–orbit coupling a gap in r²SCAN+U is usually too narrow, so it needn't be nearer the real one than the gap without.", "r²SCAN+U can choose the wrong magnetic order, or give one to a crystal that really has none."], "caution": "Some of these results are doubtful; see the notes after them.", "structure": {"cell": {"a": 5.089, "c": 6.587}, "sites": [["Bi", "1a", 0, 0, 0], ["Cr", "1b", 0, 0, 0.5], ["P", "2d", "1/3", "2/3", 0.2313], ["O", "2d", "1/3", "2/3", 0.0004], ["O", "6i", 0.1679, 0.8321, 0.3053]], "relaxed_in": "r²SCAN+U (U = 1 eV on Cr)", "starting_structure": "a calculated one from the Alexandria database"}, "values": {"static_permittivity": null, "electronic_permittivity": 3.66, "ionic_permittivity": null, "refractive_index": 1.91, "principal_refractive_indices": [1.912, 1.912, 1.916], "birefringence": 0.004, "reflectance_below_the_gap": 0.098, "electronic_polarisability_Å3_per_formula_unit": 16.6, "static_permittivity_tensor": null, "electronic_permittivity_tensor": [[3.66, 0, 0], [0, 3.66, 0], [0, 0, 3.67]], "born_charges_e": [{"site": "Bi", "mean": 5.02, "tensor": [[4.79, 0, 0], [0, 4.79, 0], [0, 0, 5.48]]}, {"site": "Cr", "mean": 3.74, "tensor": [[3.27, 0, 0], [0, 3.27, 0], [0, 0, 4.68]]}, {"site": "P", "mean": 4.0, "tensor": [[4.75, 0, 0], [0, 4.75, 0], [0, 0, 2.51]]}, {"site": "O1", "mean": -1.94, "tensor": [[-2.02, 0, 0], [0, -2.02, 0], [0, 0, -1.78]]}, {"site": "O2", "mean": -2.15, "tensor": [[-2.9, 1.12, 0.4], [1.12, -1.6, -0.23], [0.41, -0.24, -1.94]]}], "infrared_active_frequencies_cm-1": [-98, 115, 169, 303, 391, 416, 528, 579, 1011, 1042, 1072], "permittivity_that_each_adds": null, "other_optical_frequencies_cm-1": [-71, 110, 142, 238, 274, 419, 570, 585, 1037, 1038, 1126], "highest_polar_longitudinal_frequency_cm-1": 1170}, "ground_state": {"method": "r²SCAN+U", "program": "dft", "energy_above_hull_meV_per_atom": 67, "magnetic_order": "antiferromagnetic"}, "notes_on_the_results": {"notes": ["Those differ slightly, which adds to the error of any difference between the runs, and can by itself fail a check.", "Perturbation theory here doesn't take r²SCAN with spin, so the electronic permittivity is HSE06's, on the same structure. The field's k-mesh was a little too coarse. So HSE06's response is corrected by half of the change that PBEsol+U shows from that mesh to a converged one, since HSE06's electronic permittivity changed by about that share in our tests. Uncorrected, the mean electronic permittivity is 3.64.", "The static permittivity is too unsure to count as a result. A vibration at Γ is imaginary, at 98i cm⁻¹, so in r²SCAN+U the crystal would distort, unless zero-point motion or heat holds it. The ions' response holds only at a minimum. Moving the atoms along the vibration at 98i cm⁻¹ would lower the space group to Cm or C2, or further, depending on how its components are combined. From the electrons and the real vibrations alone, the static permittivity would be 8.44 in the plane of a and b and 16.6 along c, with a mean of 11.2. That leaves out a polar vibration that came out imaginary or at zero, so a real crystal's value may be far higher for a field along that vibration's dipole.", "The lowest optical vibration's kinetic energy is 43% Bi and 43% O, and the highest one's 67% O and 33% P.", "By site, the lowest vibration's kinetic energy is 43% Bi and 33% O1.", "The structure's symmetry forbids piezoelectricity.", "For comparison, the crystal was relaxed again and calculated wholly in PBEsol, with a U of 2.8 eV on Cr. Its volume there is 0.2% smaller. Its gap on the k-mesh is then 2.91 eV. That gives a mean electronic permittivity of 4.28 and no firm static one, with the lowest vibration at 97i cm⁻¹. That relaxation, and any run in PBEsol with phonons or Berry phases, count in this record's times, but not in its values."]}, "run_times": {"this_property": ["r²SCAN+U finite-difference Γ-point phonons with their ground state (24 atoms, 36 k-points, spin-polarised): 5.0 min on 16 vCPUs (Intel Xeon).", "r²SCAN+U single point with Berry-phase polarisation, 23 runs (24 atoms, 5×5×5 k-mesh, spin-polarised): 14 to 85 s each on 16 vCPUs, summing to 17 min.", "HSE06 single point (24 atoms, 12 k-points, spin-polarised): 13 s on 16 vCPUs (AMD EPYC).", "HSE06 DFPT permittivity and Born charges with their ground state (24 atoms, 12 k-points, spin-polarised): 9.6 min on 32 vCPUs (Intel Xeon).", "PBEsol+U single point (24 atoms, 36 k-points, spin-polarised): 14 s on 4 vCPUs (AMD EPYC).", "PBEsol+U single point, 2 runs (24 atoms, 135 k-points, spin-polarised): 13 to 15 s each on 16 vCPUs (Intel Xeon).", "PBEsol+U single point with band energies, 6 runs (24 atoms, 135 k-points, spin-polarised): from 14 s (bands at 34 k-points) to 34 s (bands at 84 k-points) on 16 vCPUs, summing to 2.4 min.", "PBEsol+U DFPT permittivity and Born charges with their ground state (24 atoms, 12 k-points, spin-polarised): 81 s on 16 vCPUs (Intel Xeon).", "PBEsol+U DFPT permittivity and Born charges with their ground state (24 atoms, 48 k-points, further k-points of its own for the field's response, spin-polarised): 41 s on 16 vCPUs (Intel Xeon).", "PBEsol+U relaxation (24 atoms, 36 k-points, spin-polarised, 6 steps): 9 s on 16 vCPUs (AMD EPYC).", "PBEsol+U DFPT Γ-point phonons, permittivity and Born charges with their ground state (24 atoms, 48 k-points, further k-points of its own for the field's response, spin-polarised): 2.4 min on 16 vCPUs (Intel Xeon).", "Together these used 13 vCPU-hours."]}}